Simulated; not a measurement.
{"formula": "Ba2PdGa", "space_group": "R3m", "property": "one free layer's structure and bands, and the energy to peel it off the crystal", "method": {"name": "r²SCAN+rVV10", "program": "dft", "known_error": "Layers with moments or a Hubbard U are all but untested against measurement, and in our tests of r²SCAN+rVV10 on others its exfoliation energies lay within the wide scatter of measurements for three crystals and 35% under the one measurement for a fourth, and of gapless layers only graphene has been compared, whose work function it put 0.3 eV too low."}, "notes": ["Those differ slightly, which adds to the error of any difference between the runs, and can by itself fail a check.", "The layer's values leave out spin–orbit coupling.", "The free layer keeps the order of spins that it has within the crystal, and no other was tried.", "r²SCAN can give a metal moments that the real one lacks, so the layer's may be false, and so may the bands that it has with them.", "The layer was relaxed with about 14 Å of vacuum between its images, keeping its symmetry, and wasn't tested for distortions or unstable vibrations. Its cell is converged to about 0.3% by its stress, with any steps made between relaxations in fixed cells.", "The space group and the ground state are the bulk crystal's, as are the sizes of the errors in the later notes, though their warnings about the method hold for the layer too."], "caution": "Some of these results are doubtful; see the notes after them.", "values": {"exfoliation_energy_meV_per_Å2": 31.8, "exfoliation_energy_meV_per_atom": 140, "layer_band_gap_eV": 0.0, "layer_states_at_fermi_level_per_eV_per_atom": 0.81, "layer_work_function_eV": 2.64, "layer_magnetic_order": "ferromagnetic", "layer_net_moment_μB_per_formula_unit": 0.4, "layer_thickness_between_outermost_nuclei_Å": 4.08, "layer_strain_when_freed_percent": 1.4, "layer_spacing_in_the_crystal_Å": 8.64, "shortest_contact_between_layers_Å": 5.08}, "structure": {"free_layer": {"layer_group_in_its_standard_setting": "p-6m2", "cell": {"a": 4.576, "b": 4.576, "gamma": 120.0}, "columns": ["element", "x", "y", "height_Å"], "atoms": [["Ba", 0.0, 0.0, -2.042], ["Ba", 0.0, 0.0, 2.042], ["Pd", 0.3333, 0.6667, 0.0], ["Ga", 0.6667, 0.3333, 0.0]], "relaxed_in": "r²SCAN+rVV10"}, "bulk_crystal": {"cell": {"a": 4.511, "c": 25.917}, "sites": [["Ba", "3a", 0, 0, 0], ["Ba", "3a", 0, 0, 0.1651], ["Pd", "3a", 0, 0, 0.4159], ["Ga", "3a", 0, 0, 0.7492]], "relaxed_in": "r²SCAN+rVV10", "starting_structure": "a calculated one from the Alexandria database"}}, "ground_state": {"method": "r²SCAN+rVV10", "program": "dft", "energy_above_hull_meV_per_atom": 7, "magnetic_order": "ferromagnetic", "kind_of_order_is_decided_in_this_method": false}, "notes_on_the_results": {"notes": ["The shortest contact between the crystal's layers is Ba–Ba, which may be partly a chemical bond, unlike those in the van der Waals crystals of our tests.", "The remaining notes are on the crystal's structure and ground state.", "The magnetic order is undecided, since no order with opposed spins was tried. DFT often gives a metal weak moments that the real one lacks, so this one's may not be real."]}, "run_times": {"this_property": ["r²SCAN+rVV10 single point, 2 runs (4 atoms, 1,152 k-points, spin-polarised): 59 to 83 s each on 16 vCPUs (AMD EPYC).", "r²SCAN+rVV10 single point, 2 runs (4 atoms, 144 k-points, spin-polarised, cell with vacuum): 78 to 91 s each on 4 vCPUs (AMD EPYC).", "r²SCAN+rVV10 relaxation in a fixed cell, 3 runs (4 atoms, 144 k-points, spin-polarised, cell with vacuum, 3 steps): 54 to 67 s each on 16 vCPUs (AMD EPYC), summing to 2.9 min.", "r²SCAN+rVV10 single point with band energies (4 atoms, 144 k-points, bands at 78 k-points, spin-polarised, cell with vacuum): 37 s on 16 vCPUs (AMD EPYC).", "Together these used 1.8 vCPU-hours."]}}